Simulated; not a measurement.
{"formula": "W7MoSe16", "space_group": "P-6m2", "property": "Seebeck coefficient against doping and temperature", "of": {"carriers": "electrons"}, "method": {"name": "Boltzmann equation at a constant relaxation time, on r²SCAN's bands with spin–orbit coupling and without rVV10", "program": "The DFT code and BoltzTraP2 26.3.1", "known_error": "In our only tests with gaps over 1 eV in r²SCAN, on three oxides and TiCoSb, whose gaps reach 2.2 eV, it fell short of all 14 measured coefficients, typically by a third. Our checks add no k-points between the lines that a note describes, so a value can occasionally be off by several times what they show, above all where many bands cross near an edge, as in a supercell."}, "notes": ["Each mass is that of one parabolic band with as many electrons and the same conductivity or Seebeck coefficient. Those are of the electrons alone, and count the undoped crystal's own among them.", "The values without an axis are for grains of all orientations side by side.", "While one sign of carrier conducts, the coefficient depends on how the relaxation time changes with energy, and not on its length. The second set of values has scattering in proportion to the density of states, which in doped crystals missed measurements by more, nearly always falling short, and sometimes had the wrong sign.", "Doping only moves the Fermi level in the static crystal's bands, which is crude at 10²¹ per cm³. Phonon drag and polarons are left out, and whether the crystal can be so doped or so heated isn't calculated."], "caution": "Some of these results are doubtful; see the notes after them.", "values": {"net_doping_per_cm3": [1e+18, 1e+19, 1e+20, 1e+21], "seebeck_coefficient_microvolt_per_K": {"300 K": [-569, -372, -187, -62], "600 K": [-670, -472, -278, -116], "900 K": [-638, -529, -334, -155]}, "seebeck_coefficient_with_scattering_by_density_of_states_microvolt_per_K": {"300 K": [-508, -312, -133, -19], "600 K": [-599, -401, -209, -54], "900 K": [-476, -453, -260, -88]}, "seebeck_coefficient_by_axis_microvolt_per_K": {"a": {"300 K": [-582, -385, -198, -70], "600 K": [-685, -487, -293, -127], "900 K": [-638, -543, -348, -165]}, "c": {"300 K": [-551, -354, -171, -42], "600 K": [-642, -444, -251, -86], "900 K": [-640, -497, -302, -124]}}, "conductivity_over_relaxation_time_1e18_per_ohm_m_s": {"300 K": [0.038, 0.38, 3.9, 37], "600 K": [0.038, 0.38, 3.8, 35], "900 K": [0.039, 0.35, 3.5, 32]}, "conductivity_over_relaxation_time_by_axis_1e18_per_ohm_m_s": {"a": {"300 K": [0.032, 0.32, 3.5, 39], "600 K": [0.036, 0.36, 3.7, 38], "900 K": [0.041, 0.36, 3.6, 35]}, "c": {"300 K": [0.048, 0.48, 4.7, 33], "600 K": [0.041, 0.41, 3.9, 29], "900 K": [0.036, 0.33, 3.2, 25]}}, "undoped_seebeck_coefficient_microvolt_per_K": {"600 K": -95, "900 K": -63}, "undoped_seebeck_coefficient_with_scattering_by_density_of_states_microvolt_per_K": {"600 K": 358, "900 K": 247}, "undoped_seebeck_coefficient_by_axis_microvolt_per_K": {"a": {"600 K": 10, "900 K": 1}, "c": {"600 K": -343, "900 K": -252}}, "undoped_conductivity_over_relaxation_time_1e18_per_ohm_m_s": {"600 K": 0.0003, "900 K": 0.017}, "undoped_conductivity_over_relaxation_time_by_axis_1e18_per_ohm_m_s": {"a": {"600 K": 0.00032, "900 K": 0.019}, "c": {"600 K": 0.00027, "900 K": 0.013}}, "undoped_carriers_of_each_sign_per_cm3": {"600 K": 4200000000000000.0, "900 K": 2.6e+17}, "fermi_level_above_the_conduction_band_bottom_eV": {"300 K": [-0.1, -0.04, 0.03, 0.19], "600 K": [-0.26, -0.14, -0.02, 0.17], "900 K": [-0.45, -0.27, -0.09, 0.14]}, "conductivity_mass_in_electron_masses": {"300 K": [0.75, 0.75, 0.73, 0.76], "600 K": [0.74, 0.74, 0.75, 0.81], "900 K": [0.81, 0.81, 0.81, 0.89]}, "seebeck_mass_in_electron_masses": {"300 K": [1.8, 1.8, 1.9, 2.1], "600 K": [2.0, 2.0, 2.0, 2.2], "900 K": [2.0, 2.1, 2.1, 2.1]}, "highest_power_factor_over_relaxation_time_1e10_W_per_m_K2_s": {"300 K": 16, "600 K": 47, "900 K": 75}, "doping_at_that_power_factor_per_cm3": {"300 K": 3e+20, "600 K": 8e+20, "900 K": 1e+21}, "seebeck_coefficient_at_that_power_factor_microvolt_per_K": {"300 K": -113, "600 K": -129, "900 K": -155}, "gap_of_these_bands_eV": 1.04}, "structure": {"cell": {"a": 6.602, "c": 13.143}, "sites": [["W", "1a", 0, 0, 0], ["W", "3j", 0.5, 0.5, 0], ["W", "3k", 0.8327, 0.1673, 0.5], ["Mo", "1d", "1/3", "2/3", 0.5], ["Se", "2g", 0, 0, 0.3737], ["Se", "2h", "1/3", "2/3", 0.1267], ["Se", "6n", 0.5001, 0.4999, 0.3734], ["Se", "6n", 0.8333, 0.1667, 0.1267]], "relaxed_in": "r²SCAN+rVV10", "starting_structure": "an ordered model of a disordered alloy, made by putting other elements into a structure from the Materials Project or the Crystallography Open Database and relaxing it with the learned potential PET-OMat"}, "ground_state": {"method": "r²SCAN+rVV10", "program": "dft", "energy_above_hull_meV_per_atom": 0, "magnetic_order": "none"}, "notes_on_the_results": {"notes": ["The undoped crystal's own electrons and holes change the coefficient by 10 μV/K or more up to 10¹⁸ per cm³ at 900 K, and the second set's often at heavier doping and lower temperature too. Those values hang on the gap, and on giving electrons and holes the same relaxation time. r²SCAN usually makes a gap too narrow. HSE06 gives these bands a gap of 1.40 eV.", "The bands have a gap of 1.04 eV, against a gap of 1.11 eV without spin–orbit coupling.", "The sums count the calculated bands' states within 1.2 eV of the band edges, with BoltzTraP2's limit on the Fermi function's argument (fd._FD_XMAX) set to 60. For the second set, our script finds the mean squared velocity at each energy in bins of 0.005 meV, on up to eight randomly shifted k-meshes.", "BoltzTraP2 interpolated the bands from 161 k-points that symmetry leaves distinct, and misses further points near the edges by about 2 meV. The crystal's lattice planes lie up to 13.1 Å apart, so each k-point near a band edge was put on a line of 12 across the zone, at right angles to those planes. As a check, the sums were repeated with lines of half as many, and with a Fourier series that is smoother from one line to the next, each time with other random shifts. That changes the given tables of Seebeck coefficients and conductivities by 2% or less, with a coefficient's size taken as at least 86 μV/K and at most 500.", "The undoped values hang on the gap, and the coefficient above all on the assumption that electrons and holes have the same relaxation time. At 600 and 900 K the two sets disagree even in its sign, so the bands alone don't settle it. At 600 K they hold only for a perfect crystal, since a real one's defects can outnumber so few carriers. At 300 K so few carriers cross the gap that they aren't given.", "The highest power factor is sought among the dopings of 10¹⁷ to 10²¹ per cm³ that give the coefficient the carriers' own sign, and leave the Fermi level within 0.5 eV of the gap. At 900 K it is still rising at one of those limits.", "The remaining notes are on the crystal's structure and ground state.", "At its size, the gap in r²SCAN+rVV10 is typically 20 to 40% too narrow, by our tests, and can be under half the real one."]}, "run_times": {"this_property": ["r²SCAN single point, 2 runs (24 atoms): 18 s (32 k-points) and 41 s (108 k-points) on 4 vCPUs (AMD EPYC 9R45).", "r²SCAN single point with band energies (24 atoms, 32 k-points, bands at 40 k-points): 27 s on 16 vCPUs (AMD EPYC).", "r²SCAN single point with band energies, 2 runs (24 atoms, 32 k-points): 33 s (bands at 8 k-points) and 34 s (bands at 13 k-points) on 4 vCPUs (AMD EPYC).", "r²SCAN+SOC single point with band energies, 4 runs (24 atoms, 32 k-points): from 64 s (bands at 14 k-points) to 3.9 min (bands at 107 k-points) on 16 vCPUs, summing to 8.7 min.", "BoltzTraP2, band interpolation and Boltzmann transport, 3 runs (24 atoms, 44 bands): from 36 s (161 irreducible k-points) to 46 s (116 irreducible k-points) on 4 vCPUs (AMD EPYC), summing to 2.0 min.", "Together these used 2.7 vCPU-hours."]}}